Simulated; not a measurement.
{"material": "P6/mmm La₁₀Si₈O₃(10-10) on Pnma GeSe(100)", "family": "metals on semiconductors and insulators", "design": {"substrate": "GeSe", "film": "La10Si8O3", "fit": 1}, "method": "One abrupt interface between two stoichiometric slabs in vacuum, at 0 K, with the film strained to the substrate. Indices are on the axes of each space group's standard setting. Each crystal was relaxed beforehand in r²SCAN+rVV10 in VASP. The learned potential PET-MAD ranked its faces and endings, and with D3 chose the arrangement, and but for magnetic metals and some other magnets set the film's thinning and inner displacements and each slab's far face, which DFT holds as they are. r²SCAN+rVV10 in our DFT code (PAW, 480 eV, dipole correction) relaxed up to 6 Å on each side of the interface, and the same atoms of each slab alone, for up to three pairs of endings. The values are those of the pair with the highest work of separation less the cost of its two cuts, which is the potential's less what the bare slabs gain in DFT. Band edges are those of the unstrained bulk crystals in HSE06, plus any spin–orbit shift from r²SCAN in VASP, lined up by the atoms' potentials in each slab's middle, and followed to the interface along any field there.", "check_against_measurements": {"summary": "The barriers were compared with published measurements on 249 pairs, whatever face was measured and with a pair's two barriers related by its measured gap, and were 0.45 eV off for electrons and 0.53 for holes (root mean square), with the largest misses on wide gaps. Their differences between two substrates under one metal beat predicting none, though for electrons only narrowly without the gaps of over 5 eV, but those between two metals on one substrate didn't: they were 0.44 eV off against 0.38, though 70% of those measured at 0.2 eV or more had the right sign. The works were compared with those of 62 pairs, mostly from liquid drops on ceramics or glass and then raised by 28% (the median by which the solid metals' calculated surface energies exceed their liquids' measured surface tensions), and were 0.76 J/m² too high on average, most of all on nitrides, SiC and diamond, and their differences were worse than predicting none (1.04 against 0.54 J/m²). The dipole is unchecked. Where two metals' barriers were calculated to differ by 0.65 eV or more, the measured difference was typically a third of that, so a ranking of metals is the calculation's, and may not hold in real contacts. The 25 electron barriers that were calculated at 0.6 eV or less, with 1.5 eV or more for holes, were 0.5 eV too low on average. About a fifth of the library was added after this comparison: most of its magnets, ordered alloys and semimetals, every crystal of over 24 atoms, and those with Pr, Nd or a noble gas. Eleven electron barriers with those metals, seven of them Cr's, were then 0.77 eV off, or 0.43 without Cr on BN, which was 2.2 eV too low. Three more were stopped unfinished.", "properties": {"electron barrier": {"bar": "missed, with an error in a change of substrate of 0.63 eV, against a bar of 0.40 and 1.31 for predicting no change", "least_change_taken_as_resolved": "0.65 eV"}, "hole barrier": {"bar": "missed, with an error in a change of substrate of 0.80 eV, against a bar of 0.40 and 1.71 for predicting no change", "least_change_taken_as_resolved": "0.8 eV"}}, "failed": {"a barrier's change between two metals on one substrate": "an error of 0.44 eV, against a bar of 0.40 and 0.38 for predicting no change", "work of separation": "an error in a change of 1.04 J/m², against a bar of 0.45 and 0.54 for predicting no change"}}, "known_limit": "Against measurements of liquid metals on crystals with a gap, this method's works of separation did worse than predicting no change. They are those of ideal, clean faces, and can be many times the measured ones, above all on diamond, SiC and nitrides.", "warnings": ["Nothing tests how far the two crystals would react in time, or whether this interface could be grown. Other faces, endings or oxygen contents can give very different values."], "caution": "Some of these results are doubtful; see the notes after them.", "substrate": {"formula": "GeSe", "space_group": "Pnma", "lattice_lengths_A": [10.904, 3.785, 4.571], "face": "(100)", "cells_in_the_ending": 1, "outer_planes_before_relaxing": "GeSe, GeSe at 2.6 Å", "on_the_relaxed_bare_face": "each element's outermost atom lies at a depth of 0.0 Å for Ge and 0.2 Å for Se", "hse06_gap_eV": 1.33, "r2scan_rvv10_gap_without_spin_orbit_coupling_eV": 1.04, "spin_orbit_coupling_included": true, "bare_ionisation_energy_eV": 4.96, "bare_electron_affinity_eV": 3.63}, "film": {"formula": "La10Si8O3", "space_group": "P6/mmm", "lattice_lengths_A": [10.943, 10.943, 4.663], "face": "(10-10)", "cells_in_the_ending": 1, "outer_planes_before_relaxing": "La₂Si₂, Si at 1.2 Å, La at 2.0 Å, La₂O₂ at 2.7 Å", "on_the_relaxed_bare_face": "each element's outermost atom lies at a depth of 0.0 Å for La, 0.1 Å for Si and 2.4 Å for O", "note": "The lattice lengths are the unstrained crystal's, and the bare levels the strained film's.", "bare_work_function_eV": 3.03}, "fit": "1 cell of La₁₀Si₈O₃(10-10) on 3 of GeSe(100), with [0001] along [001], in 51.9 Å² and 102 atoms; the film is strained by +3.8% and −2.0% in the plane and −0.1% along its normal", "values": {"electron_barrier_eV": 0.5, "hole_barrier_eV": 0.83, "work_of_separation_J_per_m2": 1.3, "shortest_distance_across_A": 2.47, "interface_dipole_eV": -1.11}, "standard_errors": {}, "definitions": {"electron_barrier_eV": "The substrate's conduction edge less the Fermi level.", "hole_barrier_eV": "The Fermi level less the substrate's valence edge.", "work_of_separation_J_per_m2": "The energy to part the interface into two relaxed slabs, with the film still strained.", "shortest_distance_across_A": "The shortest distance between an atom of the substrate and one of the film.", "interface_dipole_eV": "How far joining raises the film's levels against the substrate's, from where a common vacuum level puts them."}, "search": ["the learned potential PET-MAD, with D3's dispersion, relaxed 48 placings of 3 pairs of endings, and has a work of separation of 1.41 J/m² for this one", "GeSe ends, before relaxing and in one cell of its face, in GeSe, GeSe at 2.6 Å", "La₁₀Si₈O₃ ends, before relaxing and in one cell of its face, in La₂Si₂, Si at 1.2 Å, La at 2.0 Å, La₂O₂ at 2.7 Å"], "other_endings": ["in the same DFT with La₁₀Si₈O₃ ending in La₂Si₂O, La₂Si₂ at 2.0 Å, which ranks 0.29 J/m² behind: electron barrier 0.64 eV, hole barrier 0.70 eV, dipole −1.30 eV and work of separation 1.02 J/m², with a bare work function of 2.97 eV for La₁₀Si₈O₃ and Si–Ge nearest across (its joined cell's furthest atom, of Ge, moved 0.92 Å; less sure, for a slab that may have changed form)", "in the same DFT with La₁₀Si₈O₃ ending in LaO, La at 0.8 Å, Si at 1.6 Å, La₂Si₂ at 2.7 Å (the cut goes through a plane of La₂O₂, and leaves it partly filled, with LaO), which ranks 0.32 J/m² behind: electron barrier 0.38 eV, hole barrier 0.95 eV, dipole −1.56 eV and work of separation 0.93 J/m², with a bare work function of 2.46 eV for La₁₀Si₈O₃ and La–Se nearest across (its joined cell's furthest atom, of Ge, moved 1.04 Å; less sure, for a slab that may have changed form)"], "bonding": "shortest distance across 2.47 Å (Si–Ge, the film's atom first); contacts within 1.17 times their covalent radii and 0.7 Å of both atoms' shortest: Si–Ge 3.9 per nm² at 2.47–2.48 Å, La–Se 7.7 per nm² at 3.06–3.23 Å, La–Ge 7.7 per nm² at 3.19–3.36 Å", "structure": {"cell_A": [[0.0, 4.571, 0.0], [-11.356, 0.0, 0.0], [0.0, 0.0, 57.6]], "symbols": "Ge Se Se Ge Ge Se Se Ge Ge Se Se Ge Ge Se Se Ge Ge Se Se Ge Ge Se Se Ge Ge Se Se Ge Ge Se Se Ge Ge Se Se Ge Ge Se Se Ge Ge Se Se Ge Ge Se Se Ge Ge Se Se Ge Ge Se Se Ge Ge Se Se Ge La La Si Si O La La Si Si Si La La La O O La Si Si Si La La La La Si Si O La La Si Si Si La La La O O La Si Si Si La La", "substrate_atoms": 60, "positions_from_the_learned_potential_A": [[-4.74, 2.82, 6.57], [-6.63, 4.54, 6.78], [-4.73, 2.26, 9.04], [-6.63, 0.55, 9.25], [-4.73, 4.04, 12.08], [-6.62, 2.34, 12.35], [-4.73, 0.05, 14.58], [-6.62, 1.75, 14.85], [-4.73, 2.82, 17.53], [-6.62, 4.52, 17.8], [-4.73, 2.23, 20.03], [-6.62, 0.53, 20.3], [-4.73, 4.04, 22.99], [-6.62, 2.34, 23.25], [-4.73, 0.05, 25.48], [-6.62, 1.75, 25.75], [-4.71, 2.92, 28.6], [-6.58, 0.07, 28.74], [-4.72, 2.27, 31.21], [-6.79, 0.48, 31.13], [-0.95, 2.82, 6.57], [-2.84, 4.54, 6.78], [-0.95, 2.26, 9.04], [-2.84, 0.55, 9.25], [-0.95, 4.04, 12.08], [-2.84, 2.34, 12.35], [-0.95, 0.05, 14.58], [-2.84, 1.75, 14.85], [-0.95, 2.82, 17.53], [-2.84, 4.52, 17.8], [-0.95, 2.23, 20.03], [-2.84, 0.53, 20.3], [-0.95, 4.04, 22.99], [-2.84, 2.34, 23.25], [-0.95, 0.05, 25.48], [-2.84, 1.75, 25.75], [-0.86, 2.93, 28.45], [-2.86, 0.07, 28.76], [-0.96, 2.25, 31.01], [-2.69, 0.48, 31.16], [-8.52, 2.82, 6.57], [-10.41, 4.54, 6.78], [-8.52, 2.26, 9.04], [-10.41, 0.55, 9.25], [-8.52, 4.04, 12.08], [-10.41, 2.34, 12.35], [-8.52, 0.05, 14.58], [-10.41, 1.75, 14.85], [-8.52, 2.82, 17.53], [-10.41, 4.52, 17.8], [-8.52, 2.23, 20.03], [-10.41, 0.53, 20.3], [-8.52, 4.04, 22.99], [-10.41, 2.34, 23.25], [-8.52, 0.05, 25.48], [-10.41, 1.75, 25.75], [-8.58, 2.94, 28.42], [-10.4, 4.56, 28.77], [-8.49, 2.27, 30.97], [-10.45, 0.02, 32.13], [-10.51, 2.82, 50.81], [-4.76, 0.53, 51.03], [-8.12, 0.54, 50.96], [-1.52, 0.54, 50.85], [-4.8, 2.82, 50.47], [-6.9, 2.82, 49.08], [-2.76, 2.82, 48.95], [-0.32, 0.54, 48.84], [-9.26, 0.54, 48.9], [-4.85, 0.54, 47.78], [-10.38, 2.82, 46.93], [-1.9, 0.54, 46.15], [-7.59, 0.54, 46.23], [-2.23, 2.82, 46.19], [-7.93, 2.82, 46.17], [-4.72, 2.82, 45.44], [-10.52, 0.54, 44.63], [-3.62, 0.53, 43.51], [-6.05, 0.55, 43.52], [-8.41, 2.84, 43.5], [-1.26, 2.81, 43.4], [-4.83, 2.82, 41.46], [-10.48, 0.54, 41.42], [-2.39, 0.52, 41.46], [-7.3, 0.56, 41.46], [-10.73, 2.82, 41.58], [-1.31, 2.8, 39.51], [-8.35, 2.84, 39.41], [-6.05, 0.54, 39.39], [-3.62, 0.53, 39.41], [-10.53, 0.53, 38.34], [-4.69, 2.82, 37.47], [-7.46, 0.55, 36.59], [-1.99, 0.54, 36.65], [-7.86, 2.83, 37.04], [-2.16, 2.82, 37.16], [-10.31, 2.81, 36.0], [-4.75, 0.51, 35.03], [-9.18, 0.52, 34.19], [-0.27, 0.5, 34.26], [-2.57, 2.88, 33.49], [-6.88, 2.87, 33.44]], "relaxed_positions_A": [[-4.74, 2.82, 6.57], [-6.63, 4.54, 6.78], [-4.73, 2.26, 9.04], [-6.63, 0.55, 9.25], [-4.73, 4.04, 12.08], [-6.62, 2.34, 12.35], [-4.73, 0.05, 14.58], [-6.62, 1.75, 14.85], [-4.73, 2.82, 17.53], [-6.62, 4.52, 17.8], [-4.73, 2.23, 20.03], [-6.62, 0.53, 20.3], [-4.73, 4.04, 22.99], [-6.62, 2.34, 23.25], [-4.73, 0.05, 25.48], [-6.62, 1.75, 25.75], [-4.71, 2.89, 28.57], [-6.59, 0.04, 28.73], [-4.72, 2.22, 31.14], [-6.8, 0.49, 31.13], [-0.95, 2.82, 6.57], [-2.84, 4.54, 6.78], [-0.95, 2.26, 9.04], [-2.84, 0.55, 9.25], [-0.95, 4.04, 12.08], [-2.84, 2.34, 12.35], [-0.95, 0.05, 14.58], [-2.84, 1.75, 14.85], [-0.95, 2.82, 17.53], [-2.84, 4.52, 17.8], [-0.95, 2.23, 20.03], [-2.84, 0.53, 20.3], [-0.95, 4.04, 22.99], [-2.84, 2.34, 23.25], [-0.95, 0.05, 25.48], [-2.84, 1.75, 25.75], [-0.85, 2.92, 28.47], [-2.84, 0.03, 28.75], [-0.93, 2.25, 31.03], [-2.67, 0.48, 31.16], [-8.52, 2.82, 6.57], [-10.41, 4.54, 6.78], [-8.52, 2.26, 9.04], [-10.41, 0.55, 9.25], [-8.52, 4.04, 12.08], [-10.41, 2.34, 12.35], [-8.52, 0.05, 14.58], [-10.41, 1.75, 14.85], [-8.52, 2.82, 17.53], [-10.41, 4.52, 17.8], [-8.52, 2.23, 20.03], [-10.41, 0.53, 20.3], [-8.52, 4.04, 22.99], [-10.41, 2.34, 23.25], [-8.52, 0.05, 25.48], [-10.41, 1.75, 25.75], [-8.57, 2.93, 28.45], [-10.39, 4.57, 28.71], [-8.51, 2.27, 30.98], [-10.47, 0.13, 32.12], [-10.53, 2.82, 50.83], [-4.78, 0.53, 51.06], [-8.15, 0.54, 50.98], [-1.55, 0.54, 50.87], [-4.83, 2.83, 50.49], [-6.92, 2.82, 49.11], [-2.78, 2.83, 48.97], [-0.35, 0.54, 48.86], [-9.29, 0.54, 48.93], [-4.88, 0.54, 47.8], [-10.41, 2.82, 46.95], [-1.93, 0.54, 46.17], [-7.61, 0.54, 46.25], [-2.26, 2.83, 46.22], [-7.95, 2.82, 46.19], [-4.75, 2.82, 45.46], [-10.54, 0.54, 44.65], [-3.65, 0.53, 43.53], [-6.08, 0.55, 43.54], [-8.43, 2.84, 43.52], [-1.29, 2.81, 43.42], [-4.86, 2.83, 41.48], [-10.5, 0.54, 41.44], [-2.41, 0.52, 41.48], [-7.33, 0.57, 41.48], [-10.76, 2.82, 41.6], [-1.33, 2.8, 39.53], [-8.37, 2.84, 39.43], [-6.08, 0.55, 39.41], [-3.65, 0.53, 39.43], [-10.54, 0.53, 38.35], [-4.72, 2.83, 37.53], [-7.45, 0.55, 36.61], [-2.02, 0.54, 36.66], [-7.87, 2.83, 37.06], [-2.18, 2.82, 37.17], [-10.32, 2.81, 36.03], [-4.75, 0.57, 34.89], [-9.16, 0.5, 34.19], [-0.29, 0.48, 34.26], [-2.62, 2.88, 33.51], [-6.81, 2.88, 33.46]], "largest_force_eV_per_A": 0.028}, "notes_on_the_results": {"warnings": ["The crystals have begun to react or mix, and the values include that. These atoms have lost at least half of their shortest bonds to their own crystal, and are bonded to the other: 1 La of La₁₀Si₈O₃ (from O to Se).", "The calculated cell of GeSe differs in shape from its measured one by over 5%, so the fit and the strains may not be the real crystal's.", "In the joined cell, through much of the slab of La₁₀Si₈O₃, some distances between neighbours have changed by about 0.4 Å beyond any strain, so it may no longer have the structure that is named."]}, "run_times": ["structure search with the learned potential PET-MAD and D3 (102 atoms): 291 s on 16 vCPUs (AMD EPYC).", "r²SCAN+rVV10 potentials and edges of a bulk crystal in our DFT code (8 atoms): 7 s on 16 vCPUs (AMD EPYC).", "HSE06 band edges of a bulk crystal in our DFT code (8 atoms): 10 s on 16 vCPUs (AMD EPYC).", "r²SCAN+rVV10 relaxation of a slab in our DFT code, 6 runs (42 to 102 atoms): 82 to 1,566 s each on 16 vCPUs (Intel Xeon).", "r²SCAN+rVV10 single point of a slab in our DFT code, 3 runs (102 atoms): 206 to 301 s each on 60 vCPUs (Intel Xeon).", "r²SCAN+rVV10 single point of a slab in our DFT code, 3 runs (42 to 60 atoms): 103 to 136 s each on 16 vCPUs (Intel Xeon).", "r²SCAN+rVV10 relaxation of a slab in our DFT code (42 atoms): 335 s on 16 vCPUs (Intel Xeon).", "r²SCAN+rVV10 single point of a slab in our DFT code (42 atoms): 481 s on 16 vCPUs (Intel Xeon)."]}